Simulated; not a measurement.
{"formula": "LaCo5Ga7", "space_group": "Imm2", "property": "orbital make-up of the electronic states", "method": {"name": "r²SCAN, with Löwdin's projections of the states", "program": "our DFT code", "known_error": "In our tests on 61 crystals, our DFT code and VASP agreed within 0.05 eV on a centre and 1 point on a share nine times in ten, but another choice of orbitals often changes a share by 10 to 60% of itself, and typically moves a centre by 0.1 eV, or by 0.3 for an early metal's d and 0.7 for a metal's p."}, "notes": ["Our DFT code projects the states on free atoms' orbitals, made orthogonal by Löwdin's method, and our own script averages over energy, so counts and shares are approximate.", "A shell's centre is the mean energy of the middle 80% of its filled states, over all its element's atoms, and its marks are the means around their 10% and 90% points. Its count includes its share of the bonds, so a formally empty shell has one too.", "Energies are from the Fermi level, and states are counted down to −12 eV, or −17 for La 5d, Ga 4s and Ga 4p. A shell may have gaps between its marks, so its centre is a mean and needn't be a level. Weight in a distant band can pull a mark far out, and the centre too.", "Densities of states are of both spins, and are converged to about 5%, except beside narrow peaks and in dips. Those at the Fermi level are averaged over about 0.1 eV, so beside a steep edge they take in its tail.", "The rest of the states lies in shells that aren't named, such as most elements' outer s, or in no orbital, as between the atoms. Most metals' empty p shells aren't projected on, so their neighbours' counts and shares take in part of that weight.", "The d shell of La is wide enough to take in part of the neighbours' states, so its weight in the filled states and at the Fermi level can be too high.", "The f shell of La is empty in the free atom, so its count is mixed in from other states, and its weight in the filled states and at the Fermi level depends much on the projection.", "The remaining notes are on the crystal's structure and ground state.", "r²SCAN puts the magnetic metals Cr, Fe and Co too low in energy beside many of their compounds, so one that has been made can seem unstable, most of all where that element is among its competing phases.", "r²SCAN can give a metal moments that are too large, or that the real one lacks, and can choose the wrong order."], "structure": {"cell": {"a": 4.998, "b": 8.73, "c": 8.719}, "sites": [["La", "2a", 0, 0, 0], ["Co", "2b", 0, 0.5, 0.2695], ["Co", "8e", 0.2454, 0.2488, 0.7534], ["Ga", "2a", 0, 0, 0.3517], ["Ga", "2a", 0, 0, 0.6581], ["Ga", "2b", 0, 0.5, 0.7403], ["Ga", "4d", 0, 0.2801, 0.4966], ["Ga", "4d", 0, 0.3498, 0.0125]], "relaxed_in": "r²SCAN", "starting_structure": "a calculated one from the Alexandria database"}, "values": {"filled_shells": {"La 5d": {"electrons_per_atom": 2.6, "centre_eV": -3.06, "lower_mark_eV": -7.3, "upper_mark_eV": -0.7}, "La 4f": {"electrons_per_atom": 0.2, "centre_eV": -1.88, "lower_mark_eV": -4.8, "upper_mark_eV": -0.3}, "Co 3d": {"electrons_per_atom": 7.8, "centre_eV": -2.57, "lower_mark_eV": -4.3, "upper_mark_eV": -0.9}, "Ga 4s": {"electrons_per_atom": 1.1, "centre_eV": -6.9, "lower_mark_eV": -10.6, "upper_mark_eV": -2.6}, "Ga 4p": {"electrons_per_atom": 2.3, "centre_eV": -4.15, "lower_mark_eV": -9.4, "upper_mark_eV": -1.0}}, "states_at_the_fermi_level_per_eV_per_atom": 0.39, "mean_states_per_eV_per_atom_in_ranges_from_the_fermi_level": {"−1.5 to 0 eV": 0.61, "−0.3 to 0 eV": 0.41, "0 to 0.3 eV": 0.41, "0 to 1.5 eV": 0.58}, "shares_at_the_fermi_level_percent": {"Co 3d": 63, "Ga 4p": 21, "La 5d": 6, "Ga 4s": 4, "La 4f": 1, "the rest": 5}, "states_at_the_fermi_level_per_eV_per_atom_of_its_element": {"La 5d": 0.32, "La 4f": 0.062, "Co 3d": 0.64, "Ga 4s": 0.031, "Ga 4p": 0.16}}, "ground_state": {"method": "r²SCAN", "program": "our DFT code", "energy_above_hull_meV_per_atom": 63, "magnetic_order": "ferromagnetic"}, "notes_on_the_results": {"notes": ["Within 1.5 eV of the Fermi level the density of states, per eV and atom and averaged over about 0.1 eV, is highest (1.09) at +0.70 eV. It stays above half of that from +0.43 to +0.97 eV. Within 1.5 eV of the Fermi level it is lowest (0.36) at the upper end of that range."]}, "run_times": {"this_property": ["Our DFT code, r²SCAN single point with density of states (13 atoms, 8×8×8 k-mesh, 15×15×15 k-mesh for the density of states, spin-polarised): 8.2 min on 16 vCPUs (Intel Xeon)."]}}